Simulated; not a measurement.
{"formula": "Rb2P2S6", "space_group": "Immm", "property": "band gap under pressure", "method": {"name": "r²SCAN+rVV10, from cells of slightly less and more volume with the shape and atoms relaxed, at 0 K", "program": "dft", "known_error": "In our tests of r²SCAN on nine mostly stiff crystals without moments, the gap's dE/d ln V was on average 1.0 eV from the measured one and its dE/dP 7 meV per GPa, though a soft crystal's error per GPa can be many times that."}, "notes": ["The remaining notes are on the crystal's structure and ground state.", "The gap in r²SCAN+rVV10 is typically 20 to 30% too narrow, by our tests."], "structure": {"cell": {"a": 6.932, "b": 8.335, "c": 9.225}, "sites": [["Rb", "4g", 0, 0.2632, 0], ["P", "4i", 0, 0, 0.34], ["S", "4h", 0, 0.1876, 0.5], ["S", "8m", 0.2445, 0, 0.2304]], "relaxed_in": "r²SCAN+rVV10", "starting_structure": "a calculated one from the Materials Project"}, "values": {"gap_slope_with_pressure_meV_per_GPa": -86.3, "gap_slope_with_log_volume_eV": 1.2, "least_direct_gap_slope_with_log_volume_eV": 1.07, "hydrostatic_bulk_modulus_GPa": 13.8}, "ground_state": {"method": "r²SCAN+rVV10", "program": "dft", "energy_above_hull_meV_per_atom": 0, "band_gap_eV": 1.98, "magnetic_order": "none"}, "notes_on_the_results": {"notes": ["With 2% less and more volume (steps of 0.02 in ln V), and the shape and atoms relaxed, the pressure changes by +0.30 and −0.26 GPa, which is a bulk modulus of 13.8 GPa. Each 1% of volume changes a by 0.24%, b by 0.55% and c by 0.21%.", "The r²SCAN+rVV10 gap changes by −24 meV when squeezed and by +24 meV when stretched, so dE/d ln V is 1.20 eV and dE/dP is −86.3 meV per GPa.", "The least direct gap changes by −22 meV when squeezed and by +21 meV when stretched, so its dE/d ln V is 1.07 eV and its dE/dP is −77.5 meV per GPa."]}, "run_times": {"this_property": ["r²SCAN+rVV10 relaxation in a fixed cell, 6 runs (10 atoms, 144 k-points): from 6 s (1 step) to 13 s (6 steps) on 16 vCPUs (AMD EPYC), summing to 57 s.", "r²SCAN+rVV10 single point with band energies, 3 runs (10 atoms, 45 k-points, bands at 40 k-points): 11 to 12 s each on 4 vCPUs (AMD EPYC), summing to 34 s.", "Together these used 17 vCPU-minutes."]}}